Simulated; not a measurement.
{"formula": "ThNF", "space_group": "R-3m", "property": "point defect", "of": {"defect": "O on F's site"}, "method": {"name": "r²SCAN supercell at one k-point, searched from several starting structures in PBEsol, relaxed in VASP, given its energies by single points in our DFT code, corrected for its size, and set against HSE06's band edges", "program": "VASP 6.6.1 for the supercells' structures, with our DFT code for their energies, our DFT code for the band edges and the permittivity, and pydefect 0.10.1 for the correction", "known_error": "Twenty-four acceptors' levels were 0.26 eV from measured ones on average, and mostly too deep; formation energies were 0.5 eV off for Schottky and Frenkel pairs, nearly all in halides, and a like calculation of neutral oxygen vacancies was 0.8 eV off. All those tests but the oxygen vacancies' had VASP's energies for the supercells, and not our DFT code's. The cells weren't relaxed again in our DFT code, which would usually change the energies only slightly."}, "notes": ["Charges from +1 to −1 were calculated, in a supercell of 66 atoms whose images lie 10.6 Å apart. There, at one mean-value k-point, away from Γ, VASP relaxed eight defect structures with PBEsol, and then, with r²SCAN, the best at each charge that the defect held. A relaxation stops, often at its first step in the second functional, once it is predicted to gain under 4 meV more in the first or 8 meV in the second, and that gain is counted. One that runs out of steps may have up to 50 meV left. The size correction (after Kumagai and Oba) uses a static permittivity of 16 to 20 by axis.", "The remaining notes are on the crystal's structure and ground state.", "The gap in r²SCAN is typically 20 to 30% too narrow, by our tests."], "caution": "Some of these results are doubtful; see the notes after them.", "values": {"host_band_gap_eV": 3.29, "stable_charges": [0, -1], "transition_levels": [{"charges": "0/-1", "above_valence_band_eV": 0.04, "below_conduction_band_eV": 3.24, "kind": "shallow acceptor"}], "formation_energy_with_fermi_level_at_valence_band_top_eV": {"0": 1.68, "-1": 1.73}, "formation_energy_with_fermi_level_in_mid_gap_eV": 0.08, "growth_for_these_energies": {"favours_the_defect": "most", "chemical_potentials_from_elements_at_0_K_eV": {"O": -4.83, "F": -5.46}, "in_equilibrium_with": ["N₂ gas at 1000 K and 1 bar", "solid Th₃N₄ from the Materials Project", "solid ThO₂ from the Materials Project"]}}, "structure": {"cell": {"a": 4.008, "c": 20.323}, "sites": [["Th", "6c", 0, 0, 0.2387], ["N", "6c", 0, 0, 0.1223], ["F", "6c", 0, 0, 0.3681]], "relaxed_in": "r²SCAN", "starting_structure": "a calculated one from the Materials Project"}, "ground_state": {"method": "r²SCAN", "program": "our DFT code", "energy_above_hull_meV_per_atom": 0, "magnetic_order": "none"}, "notes_on_the_results": {"notes": ["Aligned by the mean electrostatic potential, HSE06's valence-band top lies 0.43 eV below r²SCAN's, and its conduction-band bottom 0.27 eV above r²SCAN's, whose gap is 2.59 eV with the supercell's settings. These values leave out spin–orbit coupling, which narrows the ground state's gap by 0.02 eV. Unless it is said below, a deep level stays put while those edges move, so its depth changes by that edge's shift.", "The formation energies and levels are from single points in our DFT code with r²SCAN, at the same k-point, on the structures that VASP relaxed: the perfect cell's and the defect's at a charge of −1. The elements' energies are our DFT code's too, as the chemical potentials are. The structures, the spins, the orbitals that decide which states count and the band masses are VASP's. So are r²SCAN's own gap and band edges above.", "The level (0/−1) is shallow: no deeper state of its hole was found by a search that began in PBEsol, and a hydrogen-like model with a calculated band mass of 1.1 free-electron masses binds it by roughly 0.043 eV.", "At a charge of −1, it has 4 Th at 2.45 to 2.60 Å, 3 F at 2.81 Å and 3 N at 2.91 Å, where F had 4 Th at 2.62 Å, 3 F at 2.71 Å and 3 N at 2.92 Å.", "Much of the conduction-band bottom lies on Th, whose 5f levels r²SCAN misplaces, so the defect's levels are less sure than usual.", "F₂, N₂ and O₂ are taken as no richer than at 1000 K and 1 bar, and all else is at 0 K. With the Fermi level less than 1.56 eV below the conduction-band bottom its energy is below zero, so it would form until it had pushed the Fermi level back.", "Only the nearest neighbours are listed, so longer bonds may be left out. HSE06 often makes so wide a gap too narrow, by a few tenths of an eV or, in the widest, by over 2 eV, so levels may lie further from one edge or both than is given, and one just inside the true gap may be missed. The edges' error also passes into the formation energies of charged states, and of those with a shallow or localised carrier."]}, "run_times": {"this_property": ["Our DFT code, r²SCAN single point (6 atoms, 108 k-points): 3 s on 4 vCPUs (AMD EPYC).", "Our DFT code, HSE06 single point with band energies (6 atoms, 108 k-points, bands at 1 k-point): 15 s on 16 vCPUs (Intel Xeon).", "Our DFT code, r²SCAN single point with band energies (6 atoms, 196 k-points, bands at 4 k-points): 8 s on 4 vCPUs (Intel Xeon).", "Our DFT code, r²SCAN DFPT Γ-point phonons, permittivity and Born charges with their ground state (6 atoms, 196 k-points, further k-points of its own for the field's response): 20 s on 16 vCPUs (Intel Xeon).", "pydefect, finite-size charge corrections, 7 runs: 2 s each on 4 vCPUs (AMD EPYC), summing to 14 s.", "Our DFT code, r²SCAN single point, 2 runs (66 atoms, 1 k-point): 26 s and 33 s (charged cell) on 4 vCPUs (Intel Xeon).", "Its runs, timed or not, include those on the perfect crystal, and any on an element, but not those behind its hull of competing phases."]}}